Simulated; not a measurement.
{"formula": "GdPt2", "space_group": "Fd-3m", "property": "relaxed structure and ground state", "method": {"name": "LDA", "program": "dft", "in_general": "The crystal is relaxed with density functional theory in a plane-wave PAW code, using LDA, the local density approximation, with spin. DFT starts from a learned potential's guess (PET-MAD or PET-OMat) where that lies near the starting structure, and from the starting structure too where the guess goes far. A few collinear magnetic orders are tried wherever a moment survives, and the relaxation keeps the starting symmetry unless such an order lowers it. All this is at 0 K, for perfectly ordered crystals, without zero-point energy, spin–orbit coupling, a Hubbard U or long-range dispersion forces.", "caveats": ["Its PAW files were made for PBE, and in tests two programs' LDA formation energies typically differed by 0.01 eV per atom, and by 0.02 in oxides."]}, "values": {"volume_Å3_per_atom": 17.99, "density_g_per_cm3": 16.84, "formation_energy_eV_per_atom": -1.126, "band_gap_eV": 0.0, "magnetic_order": "antiferromagnetic", "net_spin_moment_μB_per_formula_unit": 0.0, "largest_atomic_spin_moment_μB": 6.9}, "structure": {"origin_choice": 2, "cell": {"a": 7.559}, "sites": [["Gd", "8a", 0.125, 0.125, 0.125], ["Pt", "16d", 0.5, 0.5, 0.5]], "relaxed_in": "LDA", "starting_structure": "a measured one from the Crystallography Open Database", "before_relaxation": {"space_group": "Fd-3m", "origin_choice": 2, "cell": {"a": 7.634}, "sites": [["Gd", "8a", 0.125, 0.125, 0.125], ["Pt", "16d", 0.5, 0.5, 0.5]]}}, "measured": ["Measured at an unlisted temperature: a = 7.634 Å (Journal of Physics F 6, 1125, 1976; COD 1522996). The relaxed volume is 2.9% smaller."], "notes_on_the_results": {"notes": ["Relaxed GdPt₂: space group Fd-3m, 6 atoms in the primitive cell, 17.99 Å³ per atom, 16.84 g/cm³", "Neighbours: Gd has 12 Pt at 3.13 Å and 4 Gd at 3.27 Å. Pt has 6 Pt at 2.67 Å and 6 Gd at 3.13 Å [icosahedron].", "Formation energy: −1.126 eV per atom, from hcp Gd (space group P6_3/mmc, antiferromagnetic in LDA, unlike the real metal) and fcc Pt (space group Fm-3m).", "Magnetism: undecided, since the lowest states are too close to rank with confidence. One has a net moment of 7.0 μB per formula unit, and the results here are for another, which is antiferromagnetic, with no net moment. Spins are opposed in all of the Gd–Gd pairs at 3.27 Å. The spins form alternating (100) layers, 1.9 Å apart. The moments within atomic spheres, whose radii are about 0.4 of each atom's shortest bond and so grow with it, are Gd ±6.90 μB.", "This is the lowest state found from five collinear starts. On the structure relaxed from parallel spins, rougher runs with fewer k-points give the states these energies in meV per Gd, by the share of Gd–Gd pairs that are opposed: this order (all at 3.27 Å), −2.2; 3/4 at 3.27 Å, −1.9; half at 3.27 Å, −1.6; parallel, 0. With the full k-points, and relaxed only where that promised a gain, this state lies 0.1 meV per Gd below parallel spins. This order promised next to none, so its structure is the one to which the parallel start relaxed. The list leaves out further states, from 0.0 up.", "Band gap (LDA): none, so it is a metal. The density of states at the Fermi level, averaged over about 0.1 eV, is 0.41 per eV per atom."]}, "run_times": {"this_calculation": ["LDA single point, 10 runs (spin-polarised): from 5 s (6 atoms, 8×8×8 k-mesh, light settings) to 17 s (6 atoms, 9×9×9 k-mesh) on 4 vCPUs, summing to 1.8 min.", "LDA relaxation (6 atoms, 7×7×7 k-mesh, spin-polarised, 5 steps): 12 s on 4 vCPUs (Intel Xeon).", "LDA single point with band energies (6 atoms, 9×9×9 k-mesh, bands at 72 k-points, spin-polarised): 31 s on 4 vCPUs (Intel Xeon).", "Together these used 10 vCPU-minutes."]}}